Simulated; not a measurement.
{"formula": "NiGaCrO4", "space_group": "Imma", "property": "relaxed structure and formation energy", "method": {"name": "r²SCAN+U (U = 2.4 eV on Ni and 1 eV on Cr)", "program": "dft", "known_error": "On oxides and halides with a U in our tests, it missed measured formation enthalpies by 0.03 eV per atom and volumes by 1% on average. Its competing phases and elements may have used one too. Put on one zero, their energies agreed within 0.13 meV per atom in nine of ten, but about one magnetic run in fifty ended in another state."}, "notes": ["A learned potential took the relaxation's first steps, and DFT finished it. No distortion of lower symmetry was looked for, except any that an order of spins or orbitals brings, so the crystal may be unstable against one.", "The hull is built from a list of measured and predicted phases of these elements, in the same method. Most of those were relaxed by a learned potential and then loosely by DFT, which in a few left the potential's cell as it was.", "The energies of the metals with a U, and of O₂, F₂ and Cl₂, each have a shift that is fitted to measured formation enthalpies.", "A label such as O1 counts that element's sites, in the structure's order.", "The formation energy is relative to Ni's fitted energy, α-Ga, Cr's fitted energy and O₂'s fitted energy.", "Its gap is called direct or indirect in the zone of the magnetic cell, which is twice as large as the crystal's primitive cell and folds its bands.", "In our tests on oxides, the gap in r²SCAN with a U missed measured ones by 0.5 eV on average, and was about as often too wide as too narrow.", "r²SCAN+U can choose the wrong magnetic order, or give one to a crystal that really has none."], "values": {"formation_energy_eV_per_atom": -2.024, "energy_above_hull_meV_per_atom": 5, "band_gap_eV": 2.61, "gap_is_direct": false, "least_direct_gap_eV": 2.68, "density_g_per_cm3": 5.74, "volume_Å3_per_atom": 10.11, "magnetic_order": "antiferromagnetic", "kind_of_order_is_decided_in_this_method": true, "net_moment_μB_per_formula_unit": 0.0, "dimensions_of_bonding": 3, "is_polar": false, "nearest_neighbours_Å": {"Ga–O": 1.85, "Cr–O": 1.98, "Ni–O": 2.04}, "neighbours": {"Ni": "6 O (4 at 2.04 and 2 at 2.08 Å) [NiO₆ octahedron, angles 86 to 94°]", "Ga": "4 O (2 at 1.85 and 2 at 1.88 Å) [GaO₄ tetrahedron]", "Cr": "6 O (2 at 1.98 and 4 at 2.01 Å) [CrO₆ octahedron, angles 86 to 94°]", "O1": "1 Ga at 1.85 Å, 1 Cr at 1.98 Å and 2 Ni at 2.04 Å", "O2": "1 Ga at 1.88 Å, 2 Cr at 2.01 Å and 1 Ni at 2.08 Å"}, "shortest_distances_of_other_pairs_Å": {"Ni–Ni": 2.9, "Ni–Cr": 2.93, "Cr–Cr": 2.93, "Ga–Cr": 3.39, "Ni–Ga": 3.42, "Ga–Ga": 3.5}, "lowest_mixture_of_other_formulas": [{"formula": "NiGa2O4", "space_group": "P4_122", "share_of_atoms": 0.5, "formation_energy_eV_per_atom": -1.951, "structure_is_from": "OQMD"}, {"formula": "Cr2O3", "space_group": "R-3c", "share_of_atoms": 0.357, "formation_energy_eV_per_atom": -2.375, "structure_is_from": "the Materials Project"}, {"formula": "NiO", "space_group": "Fm-3m", "share_of_atoms": 0.143, "formation_energy_eV_per_atom": -1.234, "structure_is_from": "the Materials Project"}], "energy_above_that_mixture_meV_per_atom": -24}, "structure": {"cell": {"a": 5.81, "b": 5.868, "c": 8.302}, "sites": [["Ni", "4c", 0.25, 0.25, 0.25], ["Ga", "4e", 0, 0.25, 0.6323], ["Cr", "4a", 0, 0, 0], ["O", "8h", 0, 0.0069, 0.2386], ["O", "8i", 0.2362, 0.25, -0.0003]], "relaxed_in": "r²SCAN+U (U = 2.4 eV on Ni and 1 eV on Cr)", "before_relaxation": {"source": "a calculated one from the Alexandria database", "space_group": "Imma", "cell": {"a": 5.865, "b": 5.977, "c": 8.392}, "sites": [["Ni", "4c", 0.25, 0.25, 0.25], ["Ga", "4e", 0, 0.25, 0.6328], ["Cr", "4a", 0, 0, 0], ["O", "8h", 0, 0.0077, 0.24], ["O", "8i", 0.2358, 0.25, 0.0004]]}}, "notes_on_the_results": {"notes": ["Through its 6 O, Ni shares edges with 2 Ni and 4 Cr, and corners with 6 Ga. Through its 4 O, Ga shares corners with 6 Ni and 6 Cr. Through its 6 O, Cr shares edges with 4 Ni and 2 Cr, and corners with 6 Ga.", "The crystal lies 5 meV per atom above another structure of this formula, one from OQMD in space group P4_122. That structure has a formation energy of −2.029 eV per atom and 10.1 Å³ per atom, and is listed with 28 atoms in its primitive cell. On its own mesh of k-points, that structure's gap is 3.2 eV in r²SCAN+U (a full calculation may find another magnetic order, and a gap that differs by about 1 eV).", "Occupations of the d shells' natural orbitals, out of 1 for each spin, with U = 1 eV on Cr and 2.4 eV on Ni: Ni, majority 1.00 × 4, 0.99 and minority 1.00, 0.99 × 2, 0.16, 0.14; Cr, majority 0.99 × 2, 0.98, 0.31, 0.30 and minority 0.24, 0.23, 0.09 × 2, 0.08."]}, "run_times": {"relaxation_and_ground_state": ["The learned potential PET-OMat, first guess at the structure, which DFT may not use (14 atoms): 8 s on 4 vCPUs (AMD EPYC).", "r²SCAN+U single point, 14 runs: from 8 s (14 atoms, 4×4×4 k-mesh, light settings) to 34 s (28 atoms, 32 k-points, spin-polarised, light settings) on 4 vCPUs, summing to 4.7 min.", "r²SCAN+U single point, 2 runs (spin-polarised): 13 s (14 atoms, 300 k-points) and 30 s (28 atoms, 150 k-points) on 16 vCPUs (AMD EPYC).", "r²SCAN+U relaxation, 3 runs (spin-polarised, 6 steps): from 13 s (14 atoms, 4×4×4 k-mesh) to 23 s (28 atoms, 36 k-points) on 16 vCPUs (AMD EPYC), summing to 52 s.", "r²SCAN+U single point with band energies, 2 runs (28 atoms, 150 k-points, spin-polarised): 31 s (bands at 15 k-points) and 58 s (bands at 73 k-points) on 16 vCPUs (AMD EPYC).", "Together these used 68 vCPU-minutes."]}}